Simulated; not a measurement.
{"formula": "MgAu2ZnAl", "space_group": "P3m1", "property": "orbital make-up of the electronic states", "method": {"name": "r²SCAN, with Löwdin's projections of the states", "program": "our DFT code", "known_error": "In our tests on 61 crystals, our DFT code and VASP agreed within 0.05 eV on a centre and 1 point on a share nine times in ten, but another choice of orbitals often changes a share by 10 to 60% of itself, and typically moves a centre by 0.1 eV, or by 0.3 for an early metal's d and 0.7 for a metal's p."}, "notes": ["Our DFT code projects the states on free atoms' orbitals, made orthogonal by Löwdin's method, and our own script averages over energy, so counts and shares are approximate.", "A shell's centre is the mean energy of the middle 80% of its filled states, over all its element's atoms, and its marks are the means around their 10% and 90% points. Its count includes its share of the bonds, so a formally empty shell has one too.", "In our tests against measurement (in arXiv:1505.05245 and arXiv:2007.11150), r²SCAN put the d states of Zn and Cd 1.6 to 3.2 eV too high.", "Energies are from the Fermi level, and states are counted down to −12 eV, or −17 for Zn 3d and Al 3p. A shell may have gaps between its marks, so its centre is a mean and needn't be a level. Weight in a distant band can pull a mark far out, and the centre too.", "Densities of states are of both spins, and are converged to about 5%, except beside narrow peaks and in dips. Those at the Fermi level are averaged over about 0.1 eV, so beside a steep edge they take in its tail.", "These states are calculated without spin–orbit coupling, which would split Au 5d."], "caution": "Some of these results are doubtful; see the notes after them.", "values": {"filled_shells": {"Au 5d": {"electrons_per_atom": 9.7, "centre_eV": -5.47, "lower_mark_eV": -6.9, "upper_mark_eV": -4.2}, "Zn 3d": {"electrons_per_atom": 10.0, "centre_eV": -7.5, "lower_mark_eV": -7.8, "upper_mark_eV": -6.4}, "Al 3p": {"electrons_per_atom": 2.8, "centre_eV": -3.4, "lower_mark_eV": -7.3, "upper_mark_eV": -0.6}}, "states_at_the_fermi_level_per_eV_per_atom": 0.22, "mean_states_per_eV_per_atom_in_ranges_from_the_fermi_level": {"−1.5 to 0 eV": 0.31, "−0.3 to 0 eV": 0.23, "0 to 0.3 eV": 0.22, "0 to 1.5 eV": 0.18}, "shares_at_the_fermi_level_percent": {"Al 3p": 37, "Au 5d": 9, "Zn 3d": 1, "the rest": 54}, "states_at_the_fermi_level_per_eV_per_atom_of_its_element": {"Au 5d": 0.048, "Zn 3d": 0.006, "Al 3p": 0.42}}, "structure": {"cell": {"a": 4.461, "c": 5.22}, "sites": [["Mg", "1a", 0, 0, 0], ["Au", "1b", "1/3", "2/3", 0.182], ["Au", "1c", "2/3", "1/3", 0.8416], ["Zn", "1b", "1/3", "2/3", 0.6662], ["Al", "1c", "2/3", "1/3", 0.36]], "relaxed_in": "r²SCAN", "starting_structure": "a calculated one from the Alexandria database"}, "ground_state": {"method": "r²SCAN", "program": "our DFT code", "energy_above_hull_meV_per_atom": 16, "magnetic_order": "none"}, "notes_on_the_results": {"notes": ["Within 1.5 eV of the Fermi level the density of states, per eV and atom and averaged over about 0.1 eV, is highest (0.36) at −0.75 eV. Within 1.5 eV of the Fermi level it is lowest (0.15) at +1.20 eV.", "The rest of the states lies in shells that aren't named, such as most elements' outer s, or in no orbital, as between the atoms. At the Fermi level it is so large that the named shells are a poor description. Most metals' empty p shells aren't projected on, so their neighbours' counts and shares take in part of that weight."]}, "run_times": {"this_property": ["Our DFT code, r²SCAN single point with density of states (5 atoms, 567 k-points, 3,757-point k-mesh for the density of states): 68 s on 4 vCPUs (AMD EPYC)."]}}